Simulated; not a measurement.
{"formula": "Pb2O3", "space_group": "P2_1/c", "property": "point defect", "of": {"defect": "Pb vacancy", "site": ["Pb", "4e", 0.3876, 0.7423, 0.8499]}, "method": {"name": "r²SCAN supercell at one k-point, searched from several starting structures in PBEsol, corrected for its size, and set against HSE06's band edges", "program": "VASP 6.6.1, with our DFT code for the band edges and the permittivity, and pydefect 0.10.1 for the correction", "known_error": "This sort of defect wasn't checked systematically, but donors' levels deeper than 0.1 eV were 0.4 eV from measured ones on average, and anion vacancies' 0.6 eV; formation energies were 0.5 eV off for Schottky and Frenkel pairs, nearly all in halides, and a like calculation of neutral oxygen vacancies was 0.8 eV off."}, "notes": ["Only the nearest neighbours are listed, so longer bonds may be left out.", "The remaining notes are on the crystal's structure and ground state.", "The gap in r²SCAN is typically 20 to 30% too narrow, by our tests."], "caution": "Some of these results are doubtful; see the notes after them.", "values": {"host_band_gap_eV": 2.0, "stable_charges": [0, -2], "further_charges_may_be_stable": true, "transition_levels": [{"charges": "0/-2", "above_valence_band_eV": 0.8, "below_conduction_band_eV": 1.2}], "formation_energy_with_fermi_level_at_valence_band_top_eV": {"0": 1.68, "-2": 3.27}, "formation_energy_with_fermi_level_in_mid_gap_eV": 1.28, "growth_for_these_energies": {"chemical_potentials_from_elements_at_0_K_eV": {"Pb": -2.38}, "in_equilibrium_with": ["the phases into which the crystal would decompose, in its place", "solid Pb₃O₄ from the Materials Project"]}}, "structure": {"cell": {"a": 7.601, "b": 5.673, "c": 7.879, "beta": 113.02}, "sites": [["Pb", "4e", 0.0871, 0.2457, 0.1165], ["Pb", "4e", 0.3876, 0.7423, 0.8499], ["O", "4e", 0.0629, 0.0697, 0.3584], ["O", "4e", 0.1907, 0.5899, 0.551], ["O", "4e", 0.3677, 0.1272, 0.7621]], "relaxed_in": "r²SCAN", "starting_structure": "a calculated one from the Materials Project"}, "ground_state": {"method": "r²SCAN", "program": "our DFT code", "energy_above_hull_meV_per_atom": 9, "magnetic_order": "none"}, "notes_on_the_results": {"notes": ["From another starting structure this defect rearranged the whole cell, so a lower form exists, its energies are upper limits, and its levels may be wrong.", "Charges from +2 to −2 were calculated, in a supercell of 60 atoms whose images lie 9.5 Å apart. There, at one mean-value k-point, away from Γ, VASP relaxed 17 defect structures with PBEsol, and then, with r²SCAN, the best at each charge that the defect held. A relaxation stops, often at its first step in the second functional, once it is predicted to gain under 4 meV more in the first or 8 meV in the second, and that gain is counted. One that runs out of steps may have up to 50 meV left. The size correction (after Kumagai and Oba) uses a static permittivity of 21 to 34 by axis. Of two sites it is on the one that is lowest at a charge of 0, by 1.25 eV in PBEsol. Its other charges were started only there, and on another site its levels may differ.", "Aligned by the mean electrostatic potential, HSE06's valence-band top lies 0.42 eV below r²SCAN's, and its conduction-band bottom 0.18 eV above r²SCAN's, whose gap is 1.40 eV with the supercell's settings. These values leave out spin–orbit coupling, which narrows the ground state's gap by 0.02 eV. Unless it is said below, a deep level stays put while those edges move, so its depth changes by that edge's shift.", "The level (0/−2) is where those two charges cross, but the charge −1 may be stable between them, since its hole might trap itself in so polar a crystal, and no distortion that would trap it was calculated. The charge of 0 may not be stable at all, since the state at a charge of −1 may lie lower.", "At a charge of 0, its 4 nearest O (at first 2.28 to 2.74 Å away) move by up to 0.6 Å outwards. At a charge of +2, one O atom nearby moves 1.0 Å away from the site, and then has 2 Pb at 2.11 to 2.28 Å, while 2 other O atoms move 0.6 Å. At a charge of −2, its 4 nearest O (at first 2.28 to 2.74 Å away) move by up to 0.5 Å outwards.", "By these energies the crystal can't form from O₂ at 1000 K and 1 bar (−1.10 eV for O), so, of the growths that its competing phases allow, the one that needs the least of that gas is taken, whether or not it is the best. These energies put the crystal 9 meV per atom above its competing phases of other formulas, which is within the functional's error, so it is taken as level with them, which narrows the chemical potentials' range or fixes them.", "These further numbers aren't settled. A state at a charge of −1 isn't counted, since a carrier might trap itself more deeply. If it is counted, then by r²SCAN's own states, at +2, 0, −1 and −2, the metastable (−1/−2) lies 0.29 eV above the valence-band top. A carrier in a wide orbital is counted from its band edge there, and moves with it from r²SCAN to HSE06. The energy of so spread a hole depends on the cell. At its one k-point, the perfect crystal's highest filled level lies 0.00 eV below the valence-band top. With a calculated band mass of 1.6 free-electron masses, a hydrogen-like model would bind the electron at a charge of +1 by roughly 0.13 eV.", "At a charge of +2, but for the move of the valence-band top to HSE06's, holes are bound hardly more deeply than in the perfect crystal, if at all, and may lie on the host. So that charge isn't counted. Two or more of the vacancy's holes can bond the anions around it in many ways, and the search began from few of those. In our tests on cations' vacancies a wider one lowered some states by over 1 eV, and changed the stable charges of 25 of 38, mostly by adding a positive one low in the gap. So at the charges that hold that many holes the energy may be too high, and a stable charge or a level may be missing or wrong. Whether a charge more positive than 0 is stable isn't known, since that turns on an energy that this method can't give.", "These numbers aren't settled, and are only for information. With the Fermi level at the valence-band top, the formation energy came out at 0.61 eV at a charge of +2. Counted from the valence-band top, the runs put the level (+2/0) at 0.54 eV.", "With the Fermi level less than 0.36 eV below the conduction-band bottom its energy is below zero, so it would form until it had pushed the Fermi level back.", "The remark that a lower form exists rests on a run at a charge of +4, beyond the charges that were calculated here. So a further charge may be stable, but that doesn't show a lower form at any of these.", "The remaining notes are on the crystal's structure and ground state.", "Learned potentials relaxed some other structures of this formula and put them higher, and DFT didn't calculate them, so one may still be lower."]}, "run_times": {"this_property": ["Our DFT code, r²SCAN single point (20 atoms, 36 k-points): 13 s on 4 vCPUs (AMD EPYC).", "Our DFT code, HSE06 single point with band energies (20 atoms, 75 k-points, bands at 2 k-points): 4.9 min on 16 vCPUs (AMD EPYC).", "Our DFT code, r²SCAN single point with band energies (20 atoms, 75 k-points, bands at 4 k-points): 28 s on 4 vCPUs (AMD EPYC).", "Our DFT code, r²SCAN DFPT Γ-point phonons, permittivity and Born charges with their ground state (20 atoms, 60 k-points, further k-points of its own for the field's response): 88 s on 16 vCPUs (AMD EPYC).", "pydefect, finite-size charge corrections, 16 runs: 2 s each on 4 vCPUs (AMD EPYC), summing to 32 s.", "Its runs, timed or not, include those on the perfect crystal, and any on an element, but not those behind its hull of competing phases."]}}